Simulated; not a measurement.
{"formula": "Ca3MnO4", "space_group": "Pmmm", "property": "altermagnetism and spin splitting", "method": {"name": "r²SCAN+U (U = 1.7 eV on Mn)", "program": "dft", "known_error": "Its classing of a given order agreed with a second analysis for all 137 antiferromagnets in our tests, so it is as sure as the calculated order and structure."}, "notes": ["The remaining notes are on the crystal's structure and ground state.", "In our tests on oxides of divalent Mn or Ni, the gap in r²SCAN with a U was mostly too narrow, by up to 1.8 eV.", "r²SCAN+U can choose the wrong magnetic order, or give one to a crystal that really has none."], "values": {"is_altermagnet": false, "largest_spin_moment_within_a_sphere_μB": 4.33}, "structure": {"cell": {"a": 3.324, "b": 4.726, "c": 6.64}, "sites": [["Ca", "1a", 0, 0, 0], ["Ca", "2t", 0.5, 0.5, 0.2563], ["Mn", "1c", 0, 0, 0.5], ["O", "1e", 0, 0.5, 0], ["O", "1g", 0, 0.5, 0.5], ["O", "2s", 0.5, 0, 0.2617]], "relaxed_in": "r²SCAN+U (U = 1.7 eV on Mn)", "starting_structure": "a calculated one from the Open Quantum Materials Database"}, "ground_state": {"method": "r²SCAN+U", "program": "dft", "energy_above_hull_meV_per_atom": 21, "magnetic_order": "antiferromagnetic"}, "notes_on_the_results": {"notes": ["In the calculated order, spins are opposed in all of the Mn–Mn pairs at 3.32 Å and in all at 4.73 Å. The real crystal's pattern can be another.", "It isn't an altermagnet, since a translation takes one spin's atoms to the other's, which makes the two spins' bands the same at every k-point. None of the orders that were searched is one."]}}